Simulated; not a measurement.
{"formula": "CaMgMnF6", "space_group": "P-31c", "property": "band gap", "method": {"name": "HSE06, without phonons or spin–orbit coupling", "program": "dft", "known_error": "We have no test on such salts of divalent manganese, and in our tests on ten ionic halides without moments, to which it gave 4 to 6 eV, HSE06 was 1.1 to 2.6 eV narrower than the measured band gap."}, "notes": ["Excitations within a partly filled d shell can absorb light far below this gap.", "The remaining notes are on the crystal's structure and ground state.", "r²SCAN+U can choose the wrong magnetic order, or give one to a crystal that really has none."], "caution": "The crystal's structure or ground state is in some doubt; see the notes after the results.", "values": {"band_gap_eV": 6.07, "gap_type": "direct", "valence_top_at": "Γ", "conduction_bottom_at": "Γ", "least_direct_gap_eV": 6.07, "sizes_of_the_largest_moments_within_atomic_spheres_μB": {"Mn": 4.33}}, "structure": {"cell": {"a": 5.465, "c": 8.875}, "sites": [["Ca", "2c", "1/3", "2/3", 0.25], ["Mg", "2d", "2/3", "1/3", 0.25], ["Mn", "2b", 0, 0, 0], ["F", "12i", 0.0364, 0.3509, 0.6285]], "relaxed_in": "r²SCAN+U (U = 1.7 eV on Mn)", "starting_structure": "a calculated one from the Alexandria database"}, "ground_state": {"method": "r²SCAN+U", "program": "dft", "energy_above_hull_meV_per_atom": 75, "band_gap_eV": 4.94, "magnetic_order": "antiferromagnetic", "kind_of_order_is_decided_in_this_method": false}, "notes_on_the_results": {"notes": ["The valence bands are as high at L, to within 0.01 eV.", "The remaining notes are on the crystal's structure and ground state.", "The magnetic order is undecided, since the lowest states are too close to rank with confidence.", "The gap depends on the order: in r²SCAN+U and on the same k-points, another state, with a net moment of 5.0 μB per formula unit, has a gap that is 0.34 eV narrower."]}, "run_times": {"this_property": ["HSE06 single point (18 atoms, 24 k-points, spin-polarised): 23 s on 16 vCPUs (AMD EPYC)."]}}